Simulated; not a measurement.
{"formula": "CaAu4Zn", "space_group": "Cmcm", "property": "plasma frequency and Fermi velocity", "method": {"name": "r²SCAN", "program": "The DFT code and BoltzTraP2 26.3.1", "known_error": "In our tests on 28 metals, its plasma frequencies missed the measured ones by 13% in the median and were mostly too high, most of all in the magnets Fe and FeSn, at 1.7 and 2.6 times the measured."}, "notes": ["BoltzTraP2 interpolated the bands from 2760 irreducible k-points. The sums over the Fermi surface are at 300 K, without spin–orbit coupling. The plasma frequency is Drude's, unscreened. All electrons are taken to have one mean free path λ, which isn't calculated. Correlations that make electrons heavier are left out."], "structure": {"cell": {"a": 4.179, "b": 16.586, "c": 6.694}, "sites": [["Ca", "4c", 0, 0.3888, 0.25], ["Au", "4a", 0, 0, 0], ["Au", "4c", 0, 0.57, 0.25], ["Au", "8f", 0, 0.1705, 0.0419], ["Zn", "4c", 0, 0.7321, 0.25]], "relaxed_in": "r²SCAN", "starting_structure": "a calculated one from the Alexandria database"}, "values": {"plasma_frequency_eV": 5.69, "rms_fermi_velocity_1e5_m_per_s": 8.58, "resistivity_times_mean_free_path_1e-16_ohm_m2": 13.8, "lowest_plasma_frequency_eV": 5.34, "highest_plasma_frequency_eV": 6.09, "resistivity_times_mean_free_path_along_best_axis_1e-16_ohm_m2": 12.2, "resistivity_times_mean_free_path_along_worst_axis_1e-16_ohm_m2": 15.0}, "ground_state": {"method": "r²SCAN", "program": "dft", "energy_above_hull_meV_per_atom": 73, "magnetic_order": "none"}, "notes_on_the_results": {"notes": ["The plasma frequency is 6.09 eV along c, 5.61 along b and 5.34 along a, with a root mean square of 5.69. On their own k-mesh, these sums have 0.33 states per eV and atom at the Fermi level.", "The resistivity times λ is 12.2 × 10⁻¹⁶ Ω m² along c, 14.7 along b and 15.0 along a, with a harmonic mean of 13.8."]}, "run_times": {"this_property": ["r²SCAN single point with band energies, 13 runs (12 atoms, 200 k-points): from 13 s (bands at 80 k-points) to 40 s (bands at 320 k-points) on 16 vCPUs, summing to 5.6 min.", "BoltzTraP2, band interpolation and Boltzmann transport, 5 runs (12 atoms, 8 bands): from 11 s (80 irreducible k-points) to 62 s (2,760 irreducible k-points) on 4 vCPUs (AMD EPYC), summing to 2.1 min.", "Together these used 98 vCPU-minutes."]}}